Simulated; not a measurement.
{"formula": "RbCaBrCl2", "space_group": "P4mm", "property": "band gap", "method": {"name": "HSE06, without phonons or spin–orbit coupling, but for the values that name the coupling", "program": "dft"}, "notes": ["The change that spin–orbit coupling makes to the gap is from HSE06 made self-consistent with it."], "structure": {"cell": {"a": 5.326, "c": 5.692}, "sites": [["Rb", "1a", 0, 0, 0], ["Ca", "1b", 0.5, 0.5, 0.44], ["Br", "1b", 0.5, 0.5, 0.9363], ["Cl", "2c", 0.5, 0, 0.4207]], "relaxed_in": "r²SCAN+rVV10", "starting_structure": "a calculated one, made by putting other elements into a structure from the Materials Project or the Crystallography Open Database and relaxing it with the learned potential PET-OMat"}, "values": {"band_gap_eV": 5.96, "gap_type": "indirect", "valence_top_at": "A", "conduction_bottom_at": "Γ", "least_direct_gap_eV": 6.19, "least_direct_gap_at": "Γ", "band_gap_with_spin_orbit_eV": 5.84, "least_direct_gap_with_spin_orbit_eV": 6.07}, "ground_state": {"method": "r²SCAN+rVV10", "program": "dft", "energy_above_hull_meV_per_atom": 28, "band_gap_eV": 5.32, "magnetic_order": "none"}, "notes_on_the_results": {"on_the_method": {"known_error": "In our tests on ten ionic halides to which it gave 4 to 6 eV, HSE06 was 1.1 to 2.6 eV narrower than the measured band gap."}}, "run_times": {"this_property": ["HSE06 single point with band energies (5 atoms, 32 k-points, bands at 1 k-point): 11 s on 16 vCPUs (Intel Xeon).", "r²SCAN+SOC single point with band energies (5 atoms, 36 k-points, with a search for the band edges over many further k-points): 5 s on 16 vCPUs (Intel Xeon).", "HSE06+SOC single point (5 atoms, 32 k-points): 24 s on 16 vCPUs (Intel Xeon).", "r²SCAN single point, 2 runs (5 atoms): 4 s (54 k-points) and 7 s (250 k-points) on 4 vCPUs (AMD EPYC).", "r²SCAN single point with band energies, 2 runs (5 atoms, 54 k-points): 5 s (bands at 58 k-points) and 9 s (bands at 20 k-points) on 4 vCPUs.", "Together these used 12 vCPU-minutes."]}}